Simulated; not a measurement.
{"formula": "BaBS3", "space_group": "P1", "property": "surface energy and band edges", "of": {"face": "(1 1 1)", "terminations": ["Ba, with 2 S at 1.00 Å beneath it as cut", "S, with S at 0.77 Å and BaB at 0.91 Å beneath it as cut"]}, "method": {"name": "r²SCAN+rVV10 on a slab", "program": "dft"}, "notes": ["The cut breaks 11.7 Ba–S (3.05 to 3.64 Å) bonds per nm², for the two new faces together.", "The slab's two sides differ, so its energy and stress are their means, and any pair of numbers is in the order of the terminations.", "The slab is bare and stoichiometric. A learned potential (PET-OMat) chose its cut.", "The remaining notes are on the crystal's structure and ground state.", "The gap in r²SCAN+rVV10 is typically 20 to 30% too narrow, by our tests."], "caution": "Some of these results are doubtful; see the notes after them.", "values": {"mean_surface_energy_J_per_m2": null, "ionisation_energy_eV": null, "electron_affinity_eV": null}, "structure": {"cell": {"a": 4.38, "b": 6.617, "c": 9.372, "alpha": 70.56, "beta": 78.41, "gamma": 89.7}, "sites": [["Ba", "1a", 0, 0, 0], ["Ba", "1a", 0.2081, 0.6814, 0.5655], ["B", "1a", 0.2783, 0.3272, 0.232], ["B", "1a", 0.5497, 0.592, 0.8777], ["S", "1a", 0.3848, 0.5874, 0.0752], ["S", "1a", 0.42, 0.0743, 0.2376], ["S", "1a", 0.5927, 0.3672, 0.8095], ["S", "1a", 0.638, 0.8687, 0.751], ["S", "1a", 0.8134, 0.6377, 0.3421], ["S", "1a", 0.9913, 0.3358, 0.3994]], "relaxed_in": "r²SCAN+rVV10", "starting_structure": "a calculated one from the Alexandria database", "slab": {"atoms": 50, "thickness_A": 18.3, "surface_cell": {"a": 7.92, "b": 9.51, "gamma": 65.3}}}, "ground_state": {"method": "r²SCAN+rVV10", "program": "dft", "energy_above_hull_meV_per_atom": 55, "magnetic_order": "none"}, "notes_on_the_results": {"notes": ["As cut, the slab seems to have an electric field inside, from a polar cut or from charge that passes between its sides, and it wasn't relaxed. Another termination of this face needn't have one. Such a field tilts a slab's levels, and makes its energy depend on its thickness. So its figures are unreliable, and none is given as a value."], "on_the_method": {"known_error": "None applies, since it gives no value."}}, "run_times": {"this_property": ["The learned potential PET-OMat, first guess at the structure, which DFT may not use (10 atoms): 10 s on 4 vCPUs (Intel Xeon).", "The learned potential PET-OMat, screening and relaxations of candidate slabs, 6 runs (at most 128 atoms): from 63 s (1 face) to 7.0 min (15 faces) on 16 vCPUs, summing to 14 min.", "r²SCAN+rVV10 single point, 25 runs: from 11 s (20 atoms, 48 k-points) to 11 min (120 atoms, 24 k-points, cell with vacuum) on 16 vCPUs, summing to 52 min.", "r²SCAN+rVV10 single point, 5 runs (10 atoms): from 7 s to 18 s (both of those: 72 k-points) on 4 vCPUs, summing to 67 s.", "r²SCAN+rVV10 single point with band energies (10 atoms, 36 k-points, bands at 1 k-point): 12 s on 4 vCPUs (Intel Xeon).", "HSE06 single point with band energies (10 atoms, 36 k-points, bands at 3 k-points): 27 s on 16 vCPUs (Intel Xeon).", "Together these used 18 vCPU-hours.", "These runs were for 9 cuts of its faces together."]}}